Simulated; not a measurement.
{"formula": "Tl3MnCr3Se8", "space_group": "R-3m", "property": "magnetic ground state among collinear orders", "method": {"name": "r²SCAN", "program": "dft", "known_error": "On metals of V to Ni other than oxides and halides in our tests, it told rightly whether a magnet has a net moment or is an antiferromagnet in 82 of 96, made strong magnets' net moments 14% too large on average, and gave moments to 13 of 22 that have no magnetic order. Its competing phases and elements may have used any of our builds. Put on one zero, their energies agreed within 0.13 meV per atom in nine of ten, but about one magnetic run in fifty ended in another state."}, "notes": ["The moments are spins alone, and a site's is that within a sphere whose radius is about 0.4 of its atom's shortest bond.", "A label such as Se1 counts that element's sites, in the structure's order.", "The values with spin–orbit coupling rest on a further run, with no atom moved and the spins started along c. All the others leave it out.", "The polarisation is averaged over about 0.1 eV.", "Moments that are too large can reverse the polarisation's sign, as they do in iron.", "In our tests r²SCAN made most magnetic metals' net moments too large, a few by over half. A weak moment can be several times too large, and even a large one may not be real.", "Without a U, r²SCAN can turn an insulating sulfide or selenide with moments into a metal, as r²SCAN did GaV₄S₈ in our tests, though most such metals had no gap in HSE06 either."], "caution": "Some of these results are doubtful; see the notes after them.", "values": {"magnetic_order": "ferromagnetic", "kind_of_order_is_decided_in_this_method": true, "net_moment_μB_per_formula_unit": 12.1, "magnetisation_T": 0.38, "site_moments_μB": {"Mn": 3.59, "Cr": 2.95, "Se1": -0.1, "Se2": -0.14}, "spin_polarisation_at_fermi_level_percent": 71, "with_spin_orbit": {"sizes_of_spin_moments_μB": {"Mn": 3.59, "Cr": 2.95}, "net_spin_moment_μB_per_formula_unit": 12.08}, "without_it_on_the_same_k_points": {"sizes_of_spin_moments_μB": {"Mn": 3.59, "Cr": 2.95}, "net_spin_moment_μB_per_formula_unit": 12.06}, "list_of_orders": [{"order": "parallel spins", "energy_meV_per_magnetic_atom": 0}, {"order": "spins opposed in none of the Cr–Mn pairs at 3.74 Å, none of the Cr–Cr pairs at 3.74 Å and all of the Cr–Mn pairs at 7.89 Å", "energy_meV_per_magnetic_atom": 9.3}, {"order": "spins opposed in 1/3 of the Cr–Mn pairs at 3.74 Å, 1/3 of the Cr–Cr pairs at 3.74 Å and 1/6 of the Cr–Mn pairs at 7.89 Å", "energy_meV_per_magnetic_atom": 37}, {"order": "spins opposed in all of the Cr–Mn pairs at 3.74 Å, none of the Cr–Cr pairs at 3.74 Å and none of the Cr–Mn pairs at 7.89 Å", "energy_meV_per_magnetic_atom": 55}, {"order": "Cr opposed to Mn (spins opposed in all of the Cr–Mn pairs at 3.74 Å, none of the Cr–Cr pairs at 3.74 Å and all of the Cr–Mn pairs at 7.89 Å)", "energy_meV_per_magnetic_atom": 56}]}, "structure": {"cell": {"a": 7.481, "c": 22.79}, "sites": [["Tl", "9d", 0.5, 0, 0.5], ["Mn", "3a", 0, 0, 0], ["Cr", "9e", 0.5, 0, 0], ["Se", "6c", 0, 0, 0.2737], ["Se", "18h", 0.1668, 0.8332, 0.0595]], "relaxed_in": "r²SCAN", "starting_structure": "a calculated one from the Alexandria database"}, "ground_state": {"method": "r²SCAN", "program": "dft", "energy_above_hull_meV_per_atom": 4}, "notes_on_the_results": {"notes": ["By their coarse meshes of k-points, the list's energies can be several meV off.", "This is the lowest state found from ten collinear starts. The list's distances and energies, per Mn or Cr atom, are from rougher runs with fewer k-points, on the structure relaxed from parallel spins. With the two compared states relaxed and with the full k-points, the best other state lies 8.3 meV per Mn or Cr atom higher. The list leaves out further states, from +38 up."]}}